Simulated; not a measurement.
{"formula": "La3FeGa3Ge2", "space_group": "P-62m", "property": "orbital make-up of the electronic states", "method": {"name": "r²SCAN, with Löwdin's projections of the states", "program": "our DFT code", "known_error": "In our tests on 61 crystals, our DFT code and VASP agreed within 0.05 eV on a centre and 1 point on a share nine times in ten, but another choice of orbitals often changes a share by 10 to 60% of itself, and typically moves a centre by 0.1 eV, or by 0.3 for an early metal's d and 0.7 for a metal's p."}, "notes": ["Our DFT code projects the states on free atoms' orbitals, made orthogonal by Löwdin's method, and our own script averages over energy, so counts and shares are approximate.", "A shell's centre is the mean energy of the middle 80% of its filled states, over all its element's atoms, and its marks are the means around their 10% and 90% points. Its count includes its share of the bonds, so a formally empty shell has one too.", "Energies are from the Fermi level, and states are counted down to −12 eV, or −17 for La 5d, Ga 4s, Ga 4p, Ge 4s and Ge 4p. A shell may have gaps between its marks, so its centre is a mean and needn't be a level. Weight in a distant band can pull a mark far out, and the centre too.", "Densities of states are of both spins, and are converged to about 5%, except beside narrow peaks and in dips. Those at the Fermi level are averaged over about 0.1 eV, so beside a steep edge they take in its tail.", "The rest of the states lies in shells that aren't named, such as most elements' outer s, or in no orbital, as between the atoms. Most metals' empty p shells aren't projected on, so their neighbours' counts and shares take in part of that weight.", "The d shell of La is wide enough to take in part of the neighbours' states, so its weight in the filled states and at the Fermi level can be too high.", "The f shell of La is empty in the free atom, so its count is mixed in from other states, and its weight in the filled states and at the Fermi level depends much on the projection.", "The remaining notes are on the crystal's structure and ground state.", "r²SCAN puts the magnetic metals Cr, Fe and Co too low in energy beside many of their compounds, so one that has been made can seem unstable, most of all where that element is among its competing phases.", "r²SCAN can give a metal moments that are too large, or that the real one lacks, and can choose the wrong order."], "caution": "The crystal's structure or ground state is in some doubt; see the notes after the results.", "values": {"filled_shells": {"La 5d": {"electrons_per_atom": 2.2, "centre_eV": -2.34, "lower_mark_eV": -7.3, "upper_mark_eV": -0.5}, "La 4f": {"electrons_per_atom": 0.2, "centre_eV": -1.52, "lower_mark_eV": -4.6, "upper_mark_eV": -0.4}, "Fe 3d": {"electrons_per_atom": 6.7, "centre_eV": -2.2, "lower_mark_eV": -3.4, "upper_mark_eV": -0.5}, "Ga 4s": {"electrons_per_atom": 1.2, "centre_eV": -6.17, "lower_mark_eV": -8.8, "upper_mark_eV": -2.5}, "Ga 4p": {"electrons_per_atom": 2.0, "centre_eV": -2.76, "lower_mark_eV": -7.5, "upper_mark_eV": -0.8}, "Ge 4s": {"electrons_per_atom": 1.3, "centre_eV": -8.11, "lower_mark_eV": -9.0, "upper_mark_eV": -5.0}, "Ge 4p": {"electrons_per_atom": 2.8, "centre_eV": -2.0, "lower_mark_eV": -5.0, "upper_mark_eV": -0.7}}, "states_at_the_fermi_level_per_eV_per_atom": 0.24, "mean_states_per_eV_per_atom_in_ranges_from_the_fermi_level": {"−1.5 to 0 eV": 0.71, "−0.3 to 0 eV": 0.35, "0 to 0.3 eV": 0.22, "0 to 1.5 eV": 0.55}, "shares_at_the_fermi_level_percent": {"La 5d": 52, "Fe 3d": 18, "Ga 4p": 11, "Ge 4p": 9, "La 4f": 4, "Ga 4s": 2, "the rest": 5}, "states_at_the_fermi_level_per_eV_per_atom_of_its_element": {"La 5d": 0.37, "La 4f": 0.031, "Fe 3d": 0.39, "Ga 4s": 0.013, "Ga 4p": 0.077, "Ge 4s": 0.005, "Ge 4p": 0.093}}, "structure": {"cell": {"a": 7.326, "c": 4.343}, "sites": [["La", "3f", 0.4015, 0, 0], ["Fe", "1a", 0, 0, 0], ["Ga", "3g", 0.7808, 0, 0.5], ["Ge", "2d", "1/3", "2/3", 0.5]], "relaxed_in": "r²SCAN", "starting_structure": "a calculated one from the Alexandria database"}, "ground_state": {"method": "r²SCAN", "program": "our DFT code", "energy_above_hull_meV_per_atom": 141, "magnetic_order": "antiferromagnetic"}, "notes_on_the_results": {"notes": ["Within 1.5 eV of the Fermi level the density of states, per eV and atom and averaged over about 0.1 eV, is highest (0.94) at −1.25 eV. Within 1.5 eV of the Fermi level it is lowest (0.20) at +0.10 eV.", "The remaining notes are on the crystal's structure and ground state.", "In its magnetic order, a distortion shifts atoms by up to 0.07 Å, which is averaged out in the structure that is given."]}, "run_times": {"this_property": ["Our DFT code, r²SCAN single point with density of states (36 atoms, 5×5×5 k-mesh, 576-point k-mesh for the density of states, spin-polarised): 22 min on 16 vCPUs (Intel Xeon)."]}}